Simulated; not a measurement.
{"formula": "PdPt3In", "space_group": "Pnma", "property": "electric field gradients and quadrupole couplings", "method": {"name": "r²SCAN", "program": "our DFT code", "known_error": "These runs use's own PAW data, which differ from the ground state's."}, "notes": ["The gradients are for atoms at rest. Vzz is the tensor's principal value of largest size. A coupling is the size of eQVzz/h, for the isotope's tabulated quadrupole moment Q (Stone, IAEA, INDC(NDS)-0833, 2021). A site's number counts its element's sites in the structure's order.", "Spin–orbit coupling is left out, which can move the gradients at and beside Pt and In. In our tests it moved some heavy elements' by next to nothing, and Bi's in Bi₂Se₃ by over half."], "caution": "Some of these results are doubtful; see the notes after them.", "structure": {"cell": {"a": 5.658, "b": 4.007, "c": 14.06}, "sites": [["Pd", "4c", 0.1215, 0.25, 0.0492], ["Pt", "4c", 0.1189, 0.25, 0.2496], ["Pt", "4c", 0.131, 0.25, 0.85], ["Pt", "4c", 0.1275, 0.25, 0.4484], ["In", "4c", 0.1338, 0.25, 0.6469]], "relaxed_in": "r²SCAN", "starting_structure": "a calculated one from the Alexandria database"}, "values": {"sites": {"Pd": {"Vzz_1e21_V_per_m2": -2.28, "asymmetry": 0.39, "isotope": "105Pd", "quadrupole_coupling_size_MHz": 36.3, "highest_NQR_line_MHz": 10.6}, "Pt1": {"Vzz_1e21_V_per_m2": -10.5, "asymmetry": 0.08, "Vzz_axis": "at 46° to its shortest bond (to Pt)"}, "Pt2": {"Vzz_1e21_V_per_m2": -8.17, "asymmetry": 0.17, "Vzz_axis": "along b"}, "Pt3": {"Vzz_1e21_V_per_m2": -3.84, "asymmetry": 0.77, "Vzz_axis": "at 39° to its shortest bond (to Pd)"}, "In": {"Vzz_1e21_V_per_m2": -1.49, "asymmetry": 0.01, "isotope": "115In", "quadrupole_coupling_size_MHz": 27.9, "highest_NQR_line_MHz": 4.64}}}, "ground_state": {"method": "r²SCAN", "program": "our DFT code", "energy_above_hull_meV_per_atom": 20, "magnetic_order": "none"}, "notes_on_the_results": {"notes": ["By Löwdin's projections in our DFT code, Pt1's d orbitals hold 9.03 electrons, and dxy + dx²−y² − (dxz + dyz)/2 − dz² is +0.04, with z along the axis of Vzz; Pt2's d orbitals hold 9.03 electrons, and dxy + dx²−y² − (dxz + dyz)/2 − dz² is +0.06, with z along the axis of Vzz; Pt3's d orbitals hold 9.06 electrons, and dxy + dx²−y² − (dxz + dyz)/2 − dz² is +0.04, with z along the axis of Vzz. These counts move charge from anions to cations, so they compare only between sites with like neighbours, and to about 0.03 electron. A positive imbalance makes Vzz more positive, but uneven p orbitals, which aren't counted, often outweigh it.", "The gradient at Pd, Pt1, Pt2 and Pt3 is what is left of large parts that cancel. In our repeats of gradients over 0.3 × 10²¹ V/m² that passed our other checks, our DFT code's and VASP's sizes differed by over a quarter at 3 of 36 sites of Pd.", "At Pd and In, a coarser mesh of k-points may change the gradient by up to a quarter, or by 0.04 × 10²¹ V/m² where it is small.", "We haven't compared a gradient at Pt1, Pt2 and Pt3 with measurement, so the known error doesn't cover it."]}, "run_times": {"this_property": ["Our DFT code, r²SCAN single point with electric field gradients (20 atoms, 648 k-points): 37 s on 16 vCPUs (Intel Xeon).", "Our DFT code, r²SCAN single point with electric field gradients on a coarser k-mesh as a check (20 atoms, 288 k-points): 81 s on 4 vCPUs (Intel Xeon).", "Our DFT code, r²SCAN single point (20 atoms, 288 k-points): 53 s on 16 vCPUs (Intel Xeon).", "Together these used 29 vCPU-minutes."]}}